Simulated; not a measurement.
{"formula": "Ni6GaAl", "space_group": "P4/mmm", "property": "plasma frequency and Fermi velocity", "method": {"name": "r²SCAN", "program": "The DFT code and BoltzTraP2 26.3.1", "known_error": "In our tests on 28 metals, its plasma frequencies missed the measured ones by 13% in the median and were mostly too high, most of all in the magnets Fe and FeSn, at 1.7 and 2.6 times the measured."}, "notes": ["BoltzTraP2 interpolated the bands from 224 irreducible k-points. The sums over the Fermi surface are at 300 K, without spin–orbit coupling. The plasma frequency is Drude's, unscreened. All electrons are taken to have one mean free path λ, which isn't calculated. Correlations that make electrons heavier are left out.", "These are the figures of the magnetic order that is given, and can change much with that order.", "The remaining notes are on the crystal's structure and ground state.", "r²SCAN can give a metal moments that are too large, or that the real one lacks, and can choose the wrong order."], "values": {"plasma_frequency_eV": 4.11, "rms_fermi_velocity_1e5_m_per_s": 3.8, "resistivity_times_mean_free_path_1e-16_ohm_m2": 12.6, "lowest_plasma_frequency_eV": 3.96, "highest_plasma_frequency_eV": 4.19, "resistivity_times_mean_free_path_along_best_axis_1e-16_ohm_m2": 12.3, "resistivity_times_mean_free_path_along_worst_axis_1e-16_ohm_m2": 13.3, "spin_polarisation_of_current_percent": 6}, "structure": {"cell": {"a": 3.532, "c": 7.068}, "sites": [["Ni", "1a", 0, 0, 0], ["Ni", "1b", 0, 0, 0.5], ["Ni", "4i", 0, 0.5, 0.2508], ["Ga", "1c", 0.5, 0.5, 0], ["Al", "1d", 0.5, 0.5, 0.5]], "relaxed_in": "r²SCAN", "starting_structure": "a calculated one from the Materials Project"}, "ground_state": {"method": "r²SCAN", "program": "dft", "energy_above_hull_meV_per_atom": 0, "magnetic_order": "ferromagnetic"}, "notes_on_the_results": {"notes": ["The plasma frequency is 4.19 eV in the ab plane and 3.96 along c, with a root mean square of 4.11.", "The resistivity times λ is 12.3 × 10⁻¹⁶ Ω m² in the ab plane and 13.3 along c, with a harmonic mean of 12.6.", "The mean plasma frequency is 3.00 eV for the majority spin and 2.81 eV for the minority spin, which add in squares. In these sums the two spins have 0.11 and 0.39 states per eV and atom, with root-mean-square velocities of 6.01 and 2.93 × 10⁵ m/s. With one relaxation time, the current's spin polarisation is 6%, in favour of the majority spin."]}, "run_times": {"this_property": ["r²SCAN single point with band energies, 3 runs (8 atoms, 968 k-points, spin-polarised): from 13 s (bands at 224 k-points) to 19 s (bands at 320 k-points) on 16 vCPUs (AMD EPYC), summing to 46 s.", "BoltzTraP2, band interpolation and Boltzmann transport, 2 runs (8 atoms, 18 bands): 8 s (224 irreducible k-points) and 11 s (93 irreducible k-points) on 4 vCPUs (AMD EPYC).", "Together these used 14 vCPU-minutes."]}}